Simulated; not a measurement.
{"formula": "MgNiRhSn", "space_group": "F-43m", "property": "plasma frequency and Fermi velocity", "method": {"name": "r²SCAN", "program": "The DFT code and BoltzTraP2 26.3.1", "known_error": "In our tests on 28 metals, its plasma frequencies missed the measured ones by 13% in the median and were mostly too high, most of all in the magnets Fe and FeSn, at 1.7 and 2.6 times the measured."}, "notes": ["BoltzTraP2 interpolated the bands from 120 irreducible k-points. The sums over the Fermi surface are at 300 K, without spin–orbit coupling. The plasma frequency is Drude's, unscreened. All electrons are taken to have one mean free path λ, which isn't calculated. Correlations that make electrons heavier are left out."], "values": {"plasma_frequency_eV": 5.94, "rms_fermi_velocity_1e5_m_per_s": 5.58, "resistivity_times_mean_free_path_1e-16_ohm_m2": 8.39}, "structure": {"cell": {"a": 6.219}, "sites": [["Mg", "4a", 0, 0, 0], ["Ni", "4c", 0.25, 0.25, 0.25], ["Rh", "4d", 0.75, 0.75, 0.75], ["Sn", "4b", 0.5, 0.5, 0.5]], "relaxed_in": "r²SCAN", "starting_structure": "a calculated one from the Open Quantum Materials Database"}, "ground_state": {"method": "r²SCAN", "program": "dft", "energy_above_hull_meV_per_atom": 52, "magnetic_order": "none"}, "notes_on_the_results": {"notes": ["On their own k-mesh, these sums have 0.65 states per eV and atom at the Fermi level."]}, "run_times": {"this_property": ["r²SCAN single point with band energies, 3 runs (4 atoms, 9×9×9 k-mesh): from 5 s (bands at 56 k-points) to 12 s (bands at 320 k-points) on 4 vCPUs (AMD EPYC), summing to 25 s.", "BoltzTraP2, band interpolation and Boltzmann transport, 2 runs (4 atoms, 3 bands): 9 s (56 irreducible k-points) and 9 s (120 irreducible k-points) on 4 vCPUs (Intel Xeon).", "Together these used 2.9 vCPU-minutes."]}}